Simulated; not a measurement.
{"material": "amorphous SiO₂/largely crystalline HfO₂ with an oxide layer of Ra, at 3.6×10¹⁴ cations/cm²", "family": "thinner and thicker dipole layers between amorphous silica and largely crystalline hafnia", "design": {"dopant": "Ra", "codopant": null, "share": 50, "cations": 4}, "added_cations_1e14_per_cm2": {"Ra": 3.63}, "method": "Learned potentials made this structure. NEP89 quenched the two films, and PET-MAD relaxed them, and then, with every mass set to 25 u, melted the middle of the stack at 5000 K, held it at 3200 K for 4.5 ps, cooled it to 1400 K in 9 ps and then to 100 K, and relaxed it. r²SCAN at 500 eV (PAW, Γ point, dipole correction) then relaxed it for up to 12 steps, towards 0.12 eV/Å. Atoms tagged 0 stayed where the potentials put them, and those tagged 2 moved as one body. The undoped stacks' and crystalline oxides' values were calculated beforehand in the DFT code, with the same PAW files. A threshold shift is the vacuum step of a blank, which is the same stack with a layer of HfO₂, less this stack's. The blank's layer has as many cations as this one. What HSE06 adds to the blank is taken from a blank with eight. No cell was tested for whether bonds still join the silica to the hafnia.", "check_against_measurements": "At this dose the method failed its check. With La, Al and Y, mean shifts from the blank were 0.165 V off, where predicting no shift gives 0.166, though the three came out in the measured order. From the stack with no layer, which wasn't the check's zero, they were 0.05 V off. The measured values were interpolated or scaled from other doses, and the other elements and quantities are unchecked at this one. No measured shift was compared for Ra.", "limits": "There is no silicon channel, gate metal or fixed charge, and the layer was put at the interface by hand. The potentials have no explicit long-range electrostatics. PET-MAD's energies favour large dipoles more than r²SCAN's do, so it probably exaggerates differences between layers. The slab's free faces can set its gap. The melt's height is fixed by an assumed volume for each oxide, which the added thickness mostly repeats.", "note": "This is one small glass. Its step scatters from glass to glass by 0.6 to 1.2 V, depending on the layer, so only the mean of many is a prediction. A state's shares are as the DFT code divides it among the atoms, and another division would give other shares.", "zero_of_the_shifts": "The blank only adds HfO₂ to HfO₂, which should shift nothing, yet its vacuum step lies 0.21 ± 0.05 V from that of the stack with no layer, for an unknown cause. So the zero of these shifts is unsure by about that much, and those from the blank were mostly more negative than the measured ones.", "threshold_shift_of_all_cells_V": {"mean": -0.875, "standard_error": 0.082, "cells": 128, "mean_from_the_stack_with_no_layer": -0.662}, "r2SCAN": {"vacuum_step_hafnia_less_silica_eV": -0.053, "slab_gap_eV": 3.74, "highest_filled_state_shares": {"O": 0.95, "Si": 0.0, "Hf": 0.04, "Ra": 0.0}, "lowest_empty_state_shares": {"O": 0.64, "Si": 0.28, "Hf": 0.05, "Ra": 0.03}, "threshold_shift_V": -1.323, "largest_force_left_eV_per_angstrom": 0.081, "dopants": {"Ra": {"effective_coordination_number": 5.47, "oxygen_bond_angstrom": 2.782, "share_of_its_oxygens_on_Si": 0.05, "share_of_its_oxygens_on_Hf": 1.0}}, "Si_O_Si_bridges": 44, "oxygens_on_one_Si": 8, "O_O_bonds": 0}, "structure_from_the_learned_potentials": {"cell_angstrom": [10.5, 10.5, 28.0], "elements": "O O O O Si O O Si O O O Si O O Si O O Si O O O O O O O O O O Si O Si O Si O O Si O Si O O O O Si O Si O O Si O O Si Si Si O O Si O O O O O Si Si O Si Si O Si Si Si O O O O O O O O O O Hf Hf Hf Hf Hf O Hf O O Hf Hf O O O O O O O O Hf O O O Hf Hf O Hf O O Hf Hf O Hf O O Hf O O O O O O Hf O O Hf Hf Hf O O Hf Hf Hf O Hf O O O O O O O O O O O Ra O Ra Ra Ra O", "tags": "01000010101100001000110010110110011101110110101010101000111111100011011021212121222121112212122222112212122111122221211112211211211122221111122111111111", "positions_angstrom": [[1.927, 1.31, 7.549], [7.606, 8.707, 12.076], [3.949, 4.829, 5.778], [0.362, 1.265, 5.428], [1.901, 1.433, 5.916], [4.692, 8.739, 5.294], [2.448, 0.132, 14.046], [2.369, 4.428, 5.908], [0.351, 1.707, 12.302], [0.579, 6.617, 7.352], [8.799, 6.251, 11.561], [4.854, 5.821, 12.313], [9.398, 4.539, 7.129], [5.057, 4.369, 7.978], [8.849, 8.543, 5.974], [2.846, 0.21, 5.402], [0.652, 9.418, 11.914], [0.757, 1.27, 8.665], [10.086, 7.746, 5.252], [2.122, 8.178, 5.773], [9.93, 9.156, 14.41], [7.305, 4.805, 10.12], [7.41, 8.107, 5.341], [7.438, 3.297, 8.354], [7.328, 3.087, 14.225], [5.612, 6.641, 6.587], [4.736, 8.108, 9.637], [2.108, 8.066, 10.119], [5.364, 5.053, 6.548], [9.626, 3.802, 11.414], [3.371, 3.226, 12.052], [6.166, 9.104, 7.412], [8.04, 3.655, 6.877], [4.957, 0.263, 9.131], [10.126, 5.224, 9.391], [8.652, 8.614, 9.121], [9.86, 1.13, 7.861], [5.089, 1.242, 10.377], [4.462, 4.368, 11.616], [0.642, 2.528, 9.662], [2.357, 2.89, 5.354], [7.549, 7.575, 9.715], [7.527, 7.254, 11.318], [6.804, 4.389, 6.066], [0.473, 2.87, 11.231], [1.598, 4.3, 7.363], [3.714, 9.431, 11.634], [5.981, 8.136, 6.104], [8.147, 10.066, 9.927], [1.528, 5.65, 5.153], [7.21, 1.474, 13.918], [9.491, 1.085, 6.274], [6.241, 3.922, 9.149], [8.904, 10.156, 5.822], [3.611, 9.394, 7.6], [0.962, 7.053, 5.834], [5.098, 5.427, 13.868], [10.083, 8.329, 9.771], [6.189, 6.533, 11.801], [1.08, 10.469, 9.552], [5.638, 2.683, 9.979], [7.541, 10.215, 11.463], [3.562, 8.078, 10.802], [8.875, 8.168, 7.548], [4.966, 9.235, 8.491], [0.256, 5.11, 7.867], [3.676, 6.819, 11.829], [8.94, 4.992, 10.509], [3.306, 9.262, 6.0], [0.867, 9.092, 10.371], [6.002, 0.33, 11.392], [8.444, 2.309, 6.054], [2.61, 6.594, 22.785], [2.374, 5.176, 19.218], [2.605, 1.345, 22.788], [3.458, 3.084, 13.667], [6.107, 9.034, 22.843], [5.545, 1.556, 13.739], [4.354, 1.384, 20.833], [7.429, 0.538, 15.217], [9.608, 5.223, 21.313], [4.358, 2.638, 22.418], [0.859, 7.886, 22.415], [0.74, 6.179, 18.14], [7.856, 7.887, 22.415], [1.189, 4.362, 17.158], [0.838, 9.324, 18.776], [0.521, 1.693, 17.867], [7.857, 1.387, 20.833], [0.858, 2.636, 22.416], [1.135, 3.275, 18.868], [2.608, 9.035, 22.847], [8.056, 0.777, 12.642], [0.859, 4.108, 21.027], [0.854, 1.386, 20.831], [2.608, 3.786, 22.845], [9.606, 6.591, 22.785], [7.855, 6.637, 20.831], [5.808, 4.682, 19.077], [0.495, 0.07, 13.513], [6.106, 6.594, 22.785], [9.608, 3.782, 22.838], [4.859, 9.293, 17.018], [2.61, 10.473, 21.318], [6.465, 9.244, 15.785], [6.107, 1.345, 22.788], [6.107, 5.223, 21.314], [6.386, 7.609, 18.58], [9.52, 10.263, 19.262], [9.578, 8.268, 16.085], [5.28, 3.567, 14.519], [7.857, 9.36, 21.027], [6.108, 10.474, 21.318], [9.608, 9.031, 22.839], [6.108, 3.785, 22.842], [9.485, 1.002, 16.761], [4.355, 6.635, 20.828], [0.425, 9.72, 16.861], [5.293, 9.347, 14.196], [2.565, 10.218, 19.143], [6.311, 10.185, 19.252], [4.357, 4.108, 21.028], [4.357, 7.885, 22.415], [7.635, 7.639, 15.718], [9.968, 4.909, 19.112], [7.858, 2.638, 22.416], [4.193, 0.038, 13.14], [7.853, 8.905, 18.975], [4.358, 9.358, 21.029], [8.512, 2.65, 17.055], [4.068, 4.588, 18.171], [4.396, 8.057, 18.529], [9.609, 10.473, 21.316], [0.861, 9.359, 21.029], [2.608, 5.223, 21.315], [7.857, 4.11, 21.026], [3.058, 2.808, 18.538], [9.687, 7.732, 18.371], [4.924, 3.624, 16.432], [10.412, 6.465, 16.215], [10.351, 1.417, 15.036], [9.608, 1.341, 22.788], [0.856, 6.634, 20.831], [4.209, 6.446, 17.482], [8.169, 9.736, 17.112], [3.834, 1.718, 11.409], [2.921, 0.88, 16.754], [2.052, 7.752, 18.375], [0.018, 4.042, 14.745], [7.683, 5.438, 17.443], [6.592, 2.125, 18.618], [1.874, 3.668, 11.619]]}, "structure_after_r2SCAN": {"cell_angstrom": [10.5, 10.5, 28.0], "elements": "O O O O Si O O Si O O O Si O O Si O O Si O O O O O O O O O O Si O Si O Si O O Si O Si O O O O Si O Si O O Si O O Si Si Si O O Si O O O O O Si Si O Si Si O Si Si Si O O O O O O O O O O Hf Hf Hf Hf Hf O Hf O O Hf Hf O O O O O O O O Hf O O O Hf Hf O Hf O O Hf Hf O Hf O O Hf O O O O O O Hf O O Hf Hf Hf O O Hf Hf Hf O Hf O O O O O O O O O O O Ra O Ra Ra Ra O", "tags": "01000010101100001000110010110110011101110110101010101000111111100011011021212121222121112212122222112212122111122221211112211211211122221111122111111111", "positions_angstrom": [[1.927, 1.31, 7.549], [7.658, 8.694, 12.028], [3.949, 4.829, 5.778], [0.362, 1.265, 5.428], [1.901, 1.433, 5.916], [4.692, 8.739, 5.294], [2.678, 0.002, 14.004], [2.369, 4.428, 5.908], [0.431, 1.684, 12.352], [0.579, 6.617, 7.352], [8.815, 6.237, 11.538], [4.875, 5.8, 12.26], [9.398, 4.539, 7.129], [5.057, 4.369, 7.978], [8.849, 8.543, 5.974], [2.846, 0.21, 5.402], [0.786, 9.422, 11.874], [0.757, 1.27, 8.665], [10.086, 7.746, 5.252], [2.122, 8.178, 5.773], [10.173, 9.043, 14.33], [7.319, 4.76, 10.148], [7.41, 8.107, 5.341], [7.438, 3.297, 8.354], [7.424, 3.026, 14.154], [5.612, 6.641, 6.587], [4.754, 8.052, 9.57], [2.135, 8.039, 10.038], [5.364, 5.053, 6.548], [9.664, 3.77, 11.418], [3.414, 3.198, 12.042], [6.166, 9.104, 7.412], [8.04, 3.655, 6.877], [4.963, 0.25, 9.12], [10.134, 5.204, 9.386], [8.678, 8.6, 9.124], [9.86, 1.13, 7.861], [5.095, 1.221, 10.375], [4.503, 4.336, 11.561], [0.656, 2.498, 9.686], [2.357, 2.89, 5.354], [7.575, 7.549, 9.684], [7.549, 7.237, 11.29], [6.804, 4.389, 6.066], [0.514, 2.837, 11.268], [1.598, 4.3, 7.363], [3.782, 9.382, 11.552], [5.981, 8.136, 6.104], [8.168, 10.055, 9.877], [1.528, 5.65, 5.153], [7.276, 1.421, 13.878], [9.491, 1.085, 6.274], [6.244, 3.909, 9.164], [8.904, 10.156, 5.822], [3.611, 9.394, 7.6], [0.962, 7.053, 5.834], [5.13, 5.419, 13.803], [10.102, 8.312, 9.776], [6.189, 6.546, 11.734], [1.082, 10.436, 9.488], [5.668, 2.644, 9.958], [7.584, 10.201, 11.421], [3.58, 8.03, 10.742], [8.875, 8.168, 7.548], [4.966, 9.235, 8.491], [0.256, 5.11, 7.867], [3.676, 6.764, 11.757], [8.962, 4.956, 10.528], [3.306, 9.262, 6.0], [0.911, 9.072, 10.341], [6.027, 0.286, 11.355], [8.444, 2.309, 6.054], [3.033, 6.393, 22.686], [2.762, 5.009, 19.129], [3.029, 1.144, 22.689], [3.523, 3.088, 13.65], [6.531, 8.834, 22.745], [5.606, 1.5, 13.685], [4.778, 1.184, 20.735], [7.492, 0.44, 15.127], [10.031, 5.022, 21.215], [4.781, 2.437, 22.319], [1.282, 7.686, 22.316], [1.112, 5.989, 18.005], [8.28, 7.686, 22.316], [1.574, 4.178, 17.062], [1.278, 9.12, 18.671], [1.016, 1.472, 17.886], [8.28, 1.186, 20.734], [1.281, 2.436, 22.317], [1.586, 3.12, 18.798], [3.032, 8.834, 22.748], [8.098, 0.771, 12.562], [1.282, 3.908, 20.928], [1.277, 1.185, 20.733], [3.031, 3.585, 22.746], [10.03, 6.39, 22.687], [8.278, 6.436, 20.732], [6.211, 4.522, 19.003], [0.717, 0.014, 13.552], [6.529, 6.393, 22.686], [10.031, 3.582, 22.74], [5.225, 9.189, 16.912], [3.033, 10.272, 21.22], [6.786, 9.078, 15.664], [6.531, 1.144, 22.689], [6.531, 5.022, 21.216], [6.764, 7.461, 18.48], [9.939, 10.084, 19.131], [9.918, 8.101, 16.0], [5.402, 3.551, 14.427], [8.28, 9.159, 20.929], [6.531, 10.273, 21.219], [10.032, 8.83, 22.74], [6.532, 3.584, 22.743], [9.911, 0.828, 16.902], [4.779, 6.434, 20.73], [0.83, 9.509, 16.768], [5.522, 9.18, 14.096], [3.084, 9.894, 19.023], [6.684, 9.958, 19.173], [4.781, 3.907, 20.929], [4.78, 7.684, 22.317], [7.979, 7.494, 15.604], [10.401, 4.733, 19.043], [8.281, 2.437, 22.317], [4.405, -0.132, 13.103], [8.245, 8.719, 18.868], [4.781, 9.157, 20.93], [8.89, 2.435, 17.124], [4.472, 4.511, 18.099], [4.796, 8.01, 18.471], [10.032, 10.272, 21.217], [1.285, 9.158, 20.93], [3.031, 5.022, 21.216], [8.28, 3.909, 20.928], [3.501, 2.67, 18.439], [10.05, 7.553, 18.26], [5.176, 3.558, 16.327], [10.785, 6.308, 16.091], [10.693, 1.257, 15.115], [10.031, 1.14, 22.689], [1.28, 6.433, 20.732], [4.584, 6.365, 17.442], [8.522, 9.591, 16.993], [3.848, 1.698, 11.377], [3.26, 0.745, 16.625], [2.404, 7.53, 18.266], [0.358, 3.877, 14.734], [8.131, 5.255, 17.458], [6.69, 1.878, 18.468], [1.915, 3.653, 11.613]]}, "run_times": ["melt and quench of 2 cells with the learned potential PET-MAD, 64 runs (152 atoms): 1,861 to 4,522 s each on 4 vCPUs (AMD EPYC, Intel Xeon).", "r²SCAN relaxation, 128 runs (152 atoms): 225 to 1,373 s each on 16 vCPUs (AMD EPYC, Intel Xeon).", "HSE06 single point, 4 runs (152 atoms): 377 to 443 s each on 16 vCPUs (AMD EPYC)."]}